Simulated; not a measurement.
{"formula": "CaI2·2H2O", "space_group": "C2/m", "property": "band gap", "method": {"name": "HSE06, without phonons or spin–orbit coupling, but for the values that name the coupling", "program": "dft", "known_error": "In our tests on crystals other than halides to which it gave 4 to 6 eV, HSE06 missed 14 measured band gaps by 0.4 eV on average, nearly always too narrow, and 28 edges of absorption by as much, either way."}, "notes": ["The change that spin–orbit coupling makes to the gap is from HSE06 made self-consistent with it.", "Coordinates of k are in the reciprocal axes of the conventional cell."], "structure": {"cell": {"a": 8.577, "b": 9.366, "c": 4.432, "beta": 97.47}, "sites": [["Ca", "2a", 0, 0, 0], ["O", "4g", 0, 0.2458, 0], ["H", "8j", 0.0679, 0.3085, 0.1341], ["I", "4i", 0.2598, 0, 0.5565]], "relaxed_in": "r²SCAN+rVV10", "starting_structure": "a calculated one, made by putting other elements into a structure from the Materials Project or the Crystallography Open Database and relaxing it with the learned potential PET-OMat"}, "values": {"band_gap_eV": 5.15, "gap_type": "indirect", "valence_top_at": "zone-boundary point k = (0, 1, 0)", "conduction_bottom_at": "Γ", "least_direct_gap_eV": 5.2, "least_direct_gap_at": "Γ", "band_gap_with_spin_orbit_eV": 4.94, "gap_type_with_spin_orbit": "direct, or nearly so", "least_direct_gap_with_spin_orbit_eV": 4.94}, "ground_state": {"method": "r²SCAN+rVV10", "program": "dft", "energy_above_hull_meV_per_atom": 3, "band_gap_eV": 4.6, "band_gap_with_spin_orbit_eV": 4.41, "magnetic_order": "none"}, "run_times": {"this_property": ["HSE06 single point with band energies (9 atoms, 36 k-points, bands at 4 k-points): 5 s on 16 vCPUs (AMD EPYC).", "HSE06 single point (9 atoms, 24 k-points): 6 s on 16 vCPUs (AMD EPYC).", "HSE06+SOC single point (9 atoms, 24 k-points): 43 s on 16 vCPUs (Intel Xeon).", "Together these used 14 vCPU-minutes."]}}